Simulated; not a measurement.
{"formula": "Ca2MnWO6", "space_group": "P2_1/c", "property": "effective masses", "method": {"name": "r²SCAN+U without spin–orbit coupling or phonons, as the bare bands' conductivity masses, averaged over each edge's carriers at 300 K", "program": "The DFT code and BoltzTraP2 26.3.1"}, "notes": ["A carrier's mass is the harmonic mean over directions.", "The distance to the next band is the least at one k-point, among the states within 0.1 eV of the edge.", "Spin–orbit coupling on its heavy atoms can change the masses markedly.", "The moments are held in their order, which a real crystal may have lost at 300 K. Another order, even of nearly the same energy, can halve or double a heavy mass.", "Values are capped at 50 mₑ. A heavier mass is only rough, and the interpolation's noise can make it far too light.", "These masses can depend strongly on the U, and with the same U two codes differed by a quarter in one of our tests. Real carriers in such a crystal may hop as small polarons, which are left out.", "The remaining notes are on the crystal's structure and ground state.", "In our tests on oxides of divalent Mn or Ni, the gap in r²SCAN with a U was mostly too narrow, by up to 1.8 eV.", "r²SCAN+U can choose the wrong magnetic order, or give one to a crystal that really has none."], "caution": "Some of these results are doubtful; see the notes after them.", "structure": {"cell": {"a": 5.446, "b": 5.668, "c": 9.487, "beta": 124.69}, "sites": [["Ca", "4e", 0.2319, 0.0572, 0.7468], ["Mn", "2a", 0, 0, 0], ["W", "2d", 0.5, 0, 0.5], ["O", "4e", 0.1656, 0.1862, 0.4521], ["O", "4e", 0.2611, 0.7186, 0.4415], ["O", "4e", 0.3673, 0.0386, 0.2651]], "relaxed_in": "r²SCAN+U (U = 1.7 eV on Mn and 3 eV on W)", "starting_structure": "a calculated one from the Materials Project"}, "values": {"electron_mass_mₑ": 3.3, "electron_masses_by_direction_mₑ": {"along b": 1.6, "along c": 5.0, "normal to the bc plane": 10}, "electron_density_of_states_mass_mₑ": 4.9, "effective_density_of_conduction_states_at_300_K_per_cm3": 2.7e+20, "distance_to_the_next_conduction_band_of_its_spin_eV": 0.0, "hole_mass_mₑ": 5.2, "hole_masses_by_direction_mₑ": {"along c": 2.6, "along b": 5.4, "normal to the bc plane": "over 50"}, "hole_density_of_states_mass_mₑ": 7.1, "effective_density_of_valence_states_at_300_K_per_cm3": 4.7e+20, "distance_to_the_next_valence_band_of_its_spin_eV": 0.0}, "ground_state": {"method": "r²SCAN+U", "program": "dft", "energy_above_hull_meV_per_atom": 0, "magnetic_order": "antiferromagnetic"}, "notes_on_the_results": {"notes": ["Holes: 2.65 mₑ along c, 5.40 along b and 85 normal to the bc plane, with a harmonic mean of 5.22. Their density-of-states mass, with all bands and valleys, is 7.06 mₑ. At the edge's own wavevector, the next band of its spin lies 0.26 eV lower. Among the states within 0.1 eV of the edge, that vertical distance falls to zero.", "The magnetic cell is twice as large as the crystal's primitive cell. That folds the bands, so the next band can be the same one, brought from another wavevector.", "The remaining notes are on the crystal's structure and ground state.", "Learned potentials relaxed some other structures of this formula and put them higher, and DFT didn't calculate them, so one may still be lower."], "on_the_method": {"known_error": "We have no test on magnets or on bands as narrow as its electrons' and holes', whose masses depend strongly on the functional and the U, and whose real carriers often hop as small polarons."}}, "run_times": {"this_property": ["r²SCAN+U single point with band energies, 5 runs (40 atoms, 80 k-points, spin-polarised): from 54 s (bands at 39 k-points) to 4.0 min (bands at 320 k-points) on 16 vCPUs (AMD EPYC), summing to 13 min.", "BoltzTraP2, band interpolation and Boltzmann transport (40 atoms, 26 bands, 525 irreducible k-points): 8 s on 4 vCPUs (Intel Xeon).", "Together these used 3.5 vCPU-hours."]}}